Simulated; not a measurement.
{"title": "Ligand's substitution by a radical, on α-cristobalite SiO₂(101) with 4.9 single silanols per nm²: first SiHCl₃ binds at O–H and loses Cl as HCl; and in this step the radical OH replaces the grafted group's Cl, which leaves as a radical", "sort": "ligand's substitution by a radical", "process": "Steps of this sort occur in a plasma's half-cycle of atomic layer deposition. These molecules and this surface are one of many combinations that were calculated for comparison, and need not be a working process.", "equation": "O–SiHCl₂* + OH → O–SiHCl(OH)* + Cl", "notation": "A star marks what is bound to the surface. The atoms before a grafted atom count the surface's hydrogens that its ligands have taken, and it may be bonded to more.", "surface": "α-cristobalite SiO₂(101) with 4.9 single silanols per nm², carrying the product of O–H* + SiHCl₃ → O–SiHCl₂* + HCl. Its Si atom is bonded to one O of the face's own", "molecules": ["SiHCl₃, trichlorosilane (TCS)", "OH, hydroxyl radical"], "series": [{"series": "on α-cristobalite SiO₂(101) with 4.9 single silanols per nm²: first SiHL₃ binds at O–H and loses L as HL; and in this step the radical OH replaces the grafted group's L, which leaves as a radical", "what_changes": "the ligand L", "here": "Cl"}, {"series": "on α-cristobalite SiO₂(101) with 4.9 single silanols per nm²: first a precursor of Si binds at O–H and loses Cl as HCl; and in this step the radical OH replaces the grafted group's Cl, which leaves as a radical", "what_changes": "the rest of the precursor", "here": "SiHCl₃"}, {"series": "on α-cristobalite SiO₂(101) with 4.9 single silanols per nm²: first SiHCl₃ binds at O–H and loses Cl as HCl; and in this step the radical OH replaces the grafted group's L, which leaves as a radical", "what_changes": "which ligand L reacts", "here": "Cl"}, {"series": "on α-cristobalite SiO₂(101) with 4.9 single silanols per nm²: first SiHCl₃ binds at O–H and loses Cl as HCl; and in this step the radical R replaces the grafted group's Cl, which leaves as a radical", "what_changes": "the radical R", "here": "OH"}], "method": {"slab": "The slab was cut from the bulk crystal, with two sheets of tetrahedra. Its lowest layers are held at the bulk's places, and their cut bonds are capped with H. Its top was annealed with the learned potential PET-MAD-S 1.6, and r²SCAN+rVV10 then chose among several forms. The cell has r²SCAN+rVV10's own lattice constants. For this record DFT relaxed all but the 40 held atoms of the slab's 115 (Si₃₃H₁₆O₆₄Cl₂), in a periodic cell of 12.86 by 12.86 Å at 99° (1.63 nm²) that is 27.5 Å high.", "dft": "Plane-wave PAW DFT in our DFT code, with a cutoff of 540 eV (around which the plane waves fade out), the Γ point alone, Gaussian smearing of 0.01 eV and a dipole correction. Each gas is one molecule in a box, at the same cutoff. Structures were converged on r²SCAN+rVV10's own forces, to 0.03 eV/Å unless a doubt says otherwise, by our optimiser, in which a learned potential only chooses the next point. Each energy is then a single point with a search for lower electronic states, magnetic ones included. The values in HSE06-D3(BJ), rev-vdW-DF2, RPBE and ωB97M-V are such single points on r²SCAN+rVV10's structures, and not those methods' own minima or saddles. RPBE has no dispersion term, so can put a state that dispersion binds, as it does a large adsorbed molecule, far too high.", "search": "Paths were searched with the potential PET-MAD (PET-MAD-S 1.6, learned from r²SCAN without spin), with D3(BJ) added. From 2 choices of reacting atoms it relaxed 224 poses with the bonds half made, tried to climb from 40 of them to saddles, and drove the bonds from 20 other starts, and found 9 paths, repeats included. 2 of the lowest paths were then tried in DFT. The record gives one that runs downhill from the gas if there is one, and otherwise the lowest, preferring those without side reactions. A lower path, or another reaction altogether, may exist. Any barrier between the gas and the path's start wasn't searched for in DFT.", "clusters": "A value “on a cluster” is the slab's in ωB97M-V, plus the named method's less ωB97M-V's on H3Cl2O2Si, which is cut from each structure around the reacting atoms, with H on its 1 cut bonds. A gas is its own cluster. Those runs are our DFT code's, all-electron and scalar-relativistic, with the functionals in x2c-TZVPPall with added diffuse functions, and with no counterpoise correction. CCSD(T) is on restricted Hartree–Fock orbitals, with a frozen core and frozen natural orbitals, in x2c-TZVPPall, and MP2 adds the step to x2c-QZVPPall with diffuse functions, without extrapolating. Whatever the cluster leaves out, such as most of a molecule's binding by dispersion, stays the hybrid's. As a test of the cut, the change from r²SCAN+rVV10 to ωB97M-V in the reaction energy differs by 0.03 eV between cluster and slab, or 3% of that value.", "zero_point_terms": "They are harmonic, from the vibrations of 7 atoms at and around the reacting bonds, with all the others held. Each is for r²SCAN+rVV10's own states, and needn't suit a method whose value is between others.", "warnings": "The optimiser's points go through the program's interface for dynamics, which can warn of a trajectory's energy whenever the search jumps to an unrelated structure. A real change of electronic state at a given structure shows against its single point, and is then listed as a doubt."}, "known_errors": ["This sort of step hasn't been checked against measurements. Where 17 of our saddles' energies from the gas were set against experiments, mostly for small molecules on silicon and metals, r²SCAN+rVV10 was off by 0.38 eV on average (70% of their mean size), and too low in 16. On the same structures the error was 0.30 eV (55%) in rev-vdW-DF2, 0.28 eV (51%) in RPBE.", "In 97 random steps of this kind, searched with one potential, a second search with twice the tries found a path more than 0.1 eV lower, or one with no barrier, in 16, where barriers averaged 0.9 eV. Three slower ones hadn't ended, and neither search can find a mechanism that wasn't among its routes.", "On our structures, mostly of non-metals, VASP's single points repeated 133 of r²SCAN+rVV10's barriers to 0.008 eV on average (1% of their mean size), and 159 reaction energies to 0.012 eV (1%). A finer k-mesh moved such values by under 0.01 eV on average (under 1%), and by 0.17 eV at most.", "Energies are electronic ones, extrapolated to no smearing, with no zero-point, thermal or entropy terms and no spin–orbit coupling. They hold for this slab and coverage, and the slab's size wasn't varied for this case."], "doubts": ["Some of these results are doubtful; see the notes after them."], "reacting_bonds": {"site_and_mechanism": "at the grafted Si", "bonds_to_form": ["Si112–O116"], "bonds_to_break": ["Si112–Cl115"]}, "outcome": "No saddle was found, and the barrier is unknown. The path ran downhill, but from a shallow minimum 1.08 eV above the adsorbed complex, and the way there wasn't calculated. So from that complex this path needs at least that much.", "values": [{"quantity": "barrier", "definition": "No saddle was found, in r²SCAN+rVV10. The other methods didn't test that.", "eV": null}, {"quantity": "adsorption energy, with the surface already a radical", "definition": "The energy of the adsorbed complex less that of the reactants apart. In that state the surface already has unpaired spins, so the gas isn't merely adsorbed. Only places near the reacting sites were searched.", "eV": {"r²SCAN+rVV10": -1.27, "CCSD(T) on a cluster": -0.9, "HSE06-D3(BJ)": -1.1, "rev-vdW-DF2": -1.37, "RPBE": -0.98, "ωB97M-V": -0.95}, "agreement": "The slab's 4 methods with dispersion agree on the sign, and span 0.42 eV, or 33% of r²SCAN+rVV10's value. RPBE, without dispersion, has the same sign as r²SCAN+rVV10.", "zero_point_term_to_add_eV": {"r²SCAN+rVV10": 0.06}}, {"quantity": "reaction energy", "definition": "The energy of the products apart less that of the reactants apart. It's negative where the step releases energy. The surface after was relaxed from this path's end, and may not be in its lowest form.", "eV": {"r²SCAN+rVV10": -1.09, "CCSD(T) on a cluster": -1.25, "HSE06-D3(BJ)": -1.06, "rev-vdW-DF2": -1.19, "RPBE": -0.97, "ωB97M-V": -1.15}, "agreement": "The slab's 4 methods with dispersion agree on the sign, and span 0.13 eV, or 12% of r²SCAN+rVV10's value. RPBE, without dispersion, has the same sign as r²SCAN+rVV10.", "zero_point_term_to_add_eV": {"r²SCAN+rVV10": 0.13}}, {"quantity": "reaction energy before anything leaves", "definition": "The energy of the path's end less that of the reactants apart.", "eV": {"r²SCAN+rVV10": -1.16, "CCSD(T) on a cluster": -1.06, "HSE06-D3(BJ)": -1.03, "rev-vdW-DF2": -1.36, "RPBE": -1.03, "ωB97M-V": -1.05}, "agreement": "The slab's 4 methods with dispersion agree on the sign, and span 0.33 eV, or 28% of r²SCAN+rVV10's value. RPBE, without dispersion, has the same sign as r²SCAN+rVV10.", "zero_point_term_to_add_eV": {"r²SCAN+rVV10": 0.13}}, {"quantity": "desorption energy of what leaves", "definition": "The energy of the products apart less that of the path's end. It includes the surface's relaxation afterwards, and no barrier to it was searched for.", "eV": {"r²SCAN+rVV10": 0.07, "CCSD(T) on a cluster": -0.2, "HSE06-D3(BJ)": -0.02, "rev-vdW-DF2": 0.17, "RPBE": 0.06, "ωB97M-V": -0.1}, "agreement": "The slab's 4 methods with dispersion disagree on the sign, and span 0.27 eV. RPBE, without dispersion, has the same sign as r²SCAN+rVV10. CCSD(T) on a cluster has the opposite sign to r²SCAN+rVV10.", "zero_point_term_to_add_eV": {"r²SCAN+rVV10": 0.0}}], "notes": ["A separate search over sites and conformers found no product of this equation alone that lies more than 0.05 eV below this path's.", "DFT's first path began at -0.18 eV from the reactants apart in r²SCAN+rVV10, had no saddle, and left the barrier unknown. It then tried the proposed paths that have saddles. That gave a path whose saddles and end reach -0.21 eV, and whose last energy, with any further reactions, is -1.02 eV. It was less sound or not clearly better, so this record gives the first. The first's last energy is -1.09 eV."], "states": {"about": "All of these are r²SCAN+rVV10's, unless a key names another method. An atom's number is its place in the cell, and a bonded neighbour is any atom within about 1.3 times the sum of the covalent radii, which at a saddle can be a mere contact. Energies count from the surface before the step, with any arriving gas far away. Stiff vibrations are the harmonic ones above 1300 cm⁻¹, of the atoms around the reacting bonds alone. Atoms' moments are Hirshfeld's. A slab's gap and edges are those of the whole thin slab at its k-points, surface states and underside included, so they aren't the material's own. Where a molecule has no bound empty level, its LUMO is a state of its box. The dipole is the whole cell's, and is positive where its positive end is on top.", "in_order": [{"state": "the surface before the step", "is": "a minimum", "lengths_Å": {"Si112–Cl115": 2.04}, "stiff_vibrations_per_cm": [2314], "bonded_neighbours_Å": {"Si112": "H113 1.46, O105 1.60, Cl115 2.04, Cl114 2.05", "Cl115": "Si112 2.04"}, "bader_charges_e": {"Si112": 3.07, "Cl115": -0.77}, "gap_eV": {"r²SCAN+rVV10": 6.72, "HSE06-D3(BJ)": 7.81}, "band_edges_from_the_vacuum_eV": {"r²SCAN+rVV10": {"highest_filled": -8.09, "lowest_empty": -1.38}, "HSE06-D3(BJ)": {"highest_filled": -9.0, "lowest_empty": -1.19}}, "dipole_e_Å": 0.06}, {"state": "the arriving gas", "is": "a molecule of HO", "stiff_vibrations_per_cm": [3717], "bonded_neighbours_Å": {"O116": "H117 0.97"}, "bader_charges_e": {"O116": -0.56}, "moments_muB": {"molecule": 1.0, "O116": 0.96}, "homo_lumo_gap_eV": {"r²SCAN+rVV10": 2.34, "HSE06-D3(BJ)": 4.1}}, {"state": "the adsorbed complex", "is": "a minimum off the path, the lowest that was found with the gas whole, which may lie at another site", "energy_eV": -1.27, "lengths_Å": {"O116–Si112": 1.63, "H117–Si112": 2.22}, "stiff_vibrations_per_cm": [1484, 3823], "bonded_neighbours_Å": {"Si112": "O105 1.61, O116 1.63, H113 1.61, Cl115 2.12, Cl114 2.24", "O116": "H117 0.96, Si112 1.63", "H117": "O116 0.96"}, "bader_charges_e": {"Si112": 3.14, "O116": -1.43, "H117": 0.62, "sum over the atoms from the gas": -0.81}, "moments_muB": {"cell": 1.0, "Cl114": 0.41, "H113": 0.28, "Cl115": 0.19, "Si112": 0.12}, "gap_eV": {"r²SCAN+rVV10": 1.79, "HSE06-D3(BJ)": 2.59}, "dipole_e_Å": 0.14}, {"state": "the path's start", "is": "a minimum", "energy_eV": -0.18, "lengths_Å": {"Si112–O116": 2.91, "Si112–Cl115": 2.06}}, {"state": "the path's end", "is": "a minimum", "energy_eV": -1.16, "lengths_Å": {"Si112–O116": 1.67, "Si112–Cl115": 3.33}, "stiff_vibrations_per_cm": [2324, 3826], "bonded_neighbours_Å": {"Si112": "H113 1.46, O105 1.59, O116 1.67, Cl114 2.04", "Cl115": "none", "O116": "H117 0.96, Si112 1.67"}, "bader_charges_e": {"Si112": 3.14, "Cl115": -0.15, "O116": -1.3}, "moments_muB": {"cell": 1.0, "Cl115": 0.77, "O116": 0.2}, "gap_eV": {"r²SCAN+rVV10": 1.75, "HSE06-D3(BJ)": 2.99}, "dipole_e_Å": 0.26}, {"state": "the surface after the step", "is": "a minimum", "lengths_Å": {"Si112–O116": 1.63}, "stiff_vibrations_per_cm": [2306, 3567], "bonded_neighbours_Å": {"Si112": "H113 1.47, O105 1.61, O116 1.63, Cl114 2.05", "O116": "H117 0.98, Si112 1.63"}, "bader_charges_e": {"Si112": 3.15, "O116": -1.47}, "gap_eV": {"r²SCAN+rVV10": 6.66, "HSE06-D3(BJ)": 7.74}, "band_edges_from_the_vacuum_eV": {"r²SCAN+rVV10": {"highest_filled": -8.21, "lowest_empty": -1.54}, "HSE06-D3(BJ)": {"highest_filled": -9.08, "lowest_empty": -1.34}}, "dipole_e_Å": -0.1}, {"state": "the leaving gas", "is": "an atom of Cl", "bonded_neighbours_Å": {"Cl115": "none"}, "bader_charges_e": {"Cl115": 0.0}, "moments_muB": {"molecule": 1.0, "Cl115": 1.0}}]}, "structures": {"about": "Positions in Å of the reacting groups and the atoms that hold them, with the vacuum along +z. The slab is periodic in its plane, so two bonded atoms may be printed a cell apart. The minima and saddles are r²SCAN+rVV10's.", "the path's start": "O105 4.92 11.62 14.21; Si112 4.45 11.64 15.74; H113 5.60 11.57 16.64; Cl114 3.36 13.32 16.10; Cl115 3.28 9.97 16.04; O116 3.47 11.07 18.42; H117 3.78 10.21 18.76", "the path's end": "O105 4.90 11.60 14.19; Si112 5.01 11.53 15.77; H113 5.59 10.27 16.23; Cl114 6.10 13.08 16.53; Cl115 2.36 9.56 16.16; O116 3.46 11.74 16.34; H117 3.33 11.81 17.29"}, "notes_on_the_results": {"doubts": ["In the adsorbed complex the surface's own atoms have moments of 1.0 μB in all, where they had almost none. So an electron has already passed, or a bond has opened, and any value that counts from that state isn't from the unreacted gas.", "One of the potential's lowest adsorbed complexes reacted as DFT relaxed it, by this step or another, so there may be a way with no barrier, or a deeper well before the saddle."]}, "run_times": ["search for the lowest product with the learned potential PET-MAD and D3(BJ), 2 runs (117 atoms): 331 to 503 s each on 16 vCPUs (AMD EPYC, Intel Xeon).", "first guesses at the step's saddles with the learned potential PET-MAD and D3(BJ) (117 atoms): 496 s on 16 vCPUs (AMD EPYC).", "relaxations with a learned potential, and not DFT (115 atoms): 39 s on one shared H100.", "checks of the proposed structures with the learned potential PET-MAD and D3(BJ) (117 atoms): 35 s on 8 vCPUs (Intel Xeon).", "r²SCAN+rVV10 relaxation in our DFT code, with the learned potential PET-MAD choosing the steps, 21 runs (112 to 117 atoms): 25 to 1,340 s each on 16 vCPUs (AMD EPYC, Intel Xeon).", "r²SCAN+rVV10 single point in our DFT code, with a search for lower electronic states, 28 runs (112 to 117 atoms): 40 to 561 s each on 16 vCPUs (AMD EPYC, AMD EPYC 9755, Intel Xeon, Intel Xeon Platinum 8488C).", "r²SCAN+rVV10 relaxation of a molecule in our DFT code, with the learned potential PET-MAD choosing the steps, 3 runs (1 to 5 atoms): 19 to 76 s each on 8 vCPUs (AMD EPYC).", "r²SCAN+rVV10 single point of a molecule in our DFT code, with a search for lower electronic states, 3 runs (1 to 5 atoms): 19 to 132 s each on 8 vCPUs (AMD EPYC).", "search for the step's paths with the learned potential PET-MAD and D3(BJ) (117 atoms): 4,009 s on 16 vCPUs (Intel Xeon).", "r²SCAN+rVV10 search for saddles and their ends in our DFT code, with the learned potential PET-MAD choosing the steps, 4 runs (117 atoms): 1,068 to 7,201 s each on 16 vCPUs (AMD EPYC, Intel Xeon).", "rev-vdW-DF2 single point of a molecule in our DFT code, with a search for lower electronic states, 2 runs (1 to 2 atoms): 20 to 61 s each on 8 vCPUs (AMD EPYC).", "RPBE single point of a molecule in our DFT code, with a search for lower electronic states, 2 runs (1 to 2 atoms): 9 to 25 s each on 8 vCPUs (AMD EPYC).", "HSE06-D3(BJ) single point of a molecule in our DFT code, with a search for lower electronic states, 2 runs (1 to 2 atoms): 11 to 29 s each on 8 vCPUs (AMD EPYC).", "ωB97M-V single point of a molecule in our DFT code, with a search for lower electronic states, 2 runs (1 to 2 atoms): 33 to 355 s each on 8 vCPUs (AMD EPYC, Intel Xeon).", "rev-vdW-DF2 single point in our DFT code, with a search for lower electronic states, 3 runs (115 to 116 atoms): 43 to 214 s each on 16 vCPUs (AMD EPYC, Intel Xeon).", "RPBE single point in our DFT code, with a search for lower electronic states, 3 runs (115 to 116 atoms): 24 to 31 s each on 16 vCPUs (AMD EPYC).", "HSE06-D3(BJ) single point in our DFT code, with a search for lower electronic states (115 atoms): 21 s on one H100.", "ωB97M-V single point in our DFT code, with a search for lower electronic states (115 atoms): 34 s on one H100.", "rev-vdW-DF2 single points on 3 structures in our DFT code, with a search for lower electronic states (117 atoms): 465 s on 16 vCPUs (Intel Xeon).", "RPBE single points on 3 structures in our DFT code, with a search for lower electronic states (117 atoms): 109 s on 16 vCPUs (AMD EPYC).", "HSE06-D3(BJ) single points on 3 structures in our DFT code, with a search for lower electronic states (117 atoms): 41 s on one H100.", "ωB97M-V single points on 3 structures in our DFT code, with a search for lower electronic states (117 atoms): 92 s on one H100.", "r²SCAN+rVV10 force constants by finite differences in our DFT code, 11 runs (115 to 117 atoms): 266 to 2,022 s each on 16 vCPUs (AMD EPYC, Intel Xeon, Intel Xeon Platinum 8259CL).", "r²SCAN+rVV10 force constants by finite differences in our DFT code, 2 runs (1 to 2 atoms): 64 to 90 s each on 8 vCPUs (AMD EPYC).", "HSE06-D3(BJ) single point in our DFT code, with a search for lower electronic states (116 atoms): 288 s on 16 vCPUs (Intel Xeon 6975P-C).", "ωB97M-V single point in our DFT code, with a search for lower electronic states (116 atoms): 1,090 s on 16 vCPUs (Intel Xeon).", "HSE06-D3(BJ) single point in our DFT code, with a search for lower electronic states (115 atoms): 12 s on one H200.", "rev-vdW-DF2 single points on 6 structures in our DFT code, with a search for lower electronic states (117 atoms): 420 s on 16 vCPUs (AMD EPYC).", "RPBE single points on 6 structures in our DFT code, with a search for lower electronic states (117 atoms): 231 s on 16 vCPUs (AMD EPYC).", "HSE06-D3(BJ) single points on 6 structures in our DFT code, with a search for lower electronic states (117 atoms): 1,942 s on 16 vCPUs (AMD EPYC 9755).", "single points of a molecule or a capped cluster in HSE06-D3(BJ), ωB97M-V, r²SCAN+rVV10, in a triple-zeta basis, in our DFT code, 6 runs (1 to 8 atoms): 5 to 22 s each on 8 vCPUs (AMD EPYC).", "CCSD(T) of a molecule or a capped cluster in a triple-zeta basis, with MP2 in a quadruple-zeta one, in our DFT code, 6 runs (1 to 8 atoms): 5 to 196 s each on 8 vCPUs (AMD EPYC, AMD EPYC 9755)."]}